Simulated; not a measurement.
{"formula": "Li4Hg4In3", "space_group": "P2/m", "property": "relaxed structure and formation energy", "method": {"name": "r²SCAN", "program": "our DFT code", "known_error": "On alloys and other crystals with few anions or none in our tests, it missed measured formation enthalpies by 0.05 eV per atom and volumes by 1.5% on average. Its competing phases and elements may have used any of our builds. Put on one zero, their energies agreed within 0.13 meV per atom in nine of ten, but about one magnetic run in fifty ended in another state."}, "notes": ["A learned potential took the relaxation's first steps, and DFT finished it. No distortion of lower symmetry was looked for, except any that an order of spins or orbitals brings, so the crystal may be unstable against one.", "The values with spin–orbit coupling rest on a further run, with no atom moved. All the others leave it out. In our tests on six compounds, our DFT code and VASP differed by 0.01 eV per atom on average in the coupling's effect on the formation energy.", "The hull is built from a list of measured and predicted phases of these elements, in the same method. Most of those were relaxed by a learned potential and then loosely by DFT, which in a few left the potential's cell as it was.", "The states at the Fermi level are averaged over about 0.1 eV.", "A label such as Li1 counts that element's sites, in the structure's order.", "Our list of phases has no other structure of this formula, so none was compared."], "structure": {"cell": {"a": 7.784, "b": 3.222, "c": 9.599, "beta": 108.99}, "sites": [["Li", "2m", 0.2842, 0, 0.3], ["Li", "2m", 0.2752, 0, 0.8507], ["Hg", "2n", 0.0026, 0.5, 0.6663], ["Hg", "2n", 0.4042, 0.5, 0.109], ["In", "1b", 0, 0.5, 0], ["In", "2n", 0.3503, 0.5, 0.5833]], "relaxed_in": "r²SCAN", "before_relaxation": {"source": "a calculated one from the Alexandria database", "space_group": "P2/m", "cell": {"a": 7.867, "b": 3.252, "c": 9.693, "beta": 109.4}, "sites": [["Li", "2m", 0.2789, 0, 0.2969], ["Li", "2m", 0.2804, 0, 0.849], ["Hg", "2n", 0.0053, 0.5, 0.6689], ["Hg", "2n", 0.4023, 0.5, 0.1089], ["In", "1b", 0, 0.5, 0], ["In", "2n", 0.3522, 0.5, 0.5804]]}}, "values": {"formation_energy_eV_per_atom": -0.29, "energy_above_hull_meV_per_atom": 11, "cohesive_energy_eV_per_atom": 1.69, "band_gap_eV": 0.0, "states_at_fermi_level_per_eV_per_atom": 0.32, "unenhanced_sommerfeld_coefficient_mJ_per_K2_per_mol_of_atoms": 0.75, "density_g_per_cm3": 8.57, "volume_Å3_per_atom": 20.69, "magnetic_order": "none", "formation_energy_with_spin_orbit_eV_per_atom": -0.32, "band_gap_with_spin_orbit_eV": 0.0, "states_at_fermi_level_with_spin_orbit_per_eV_per_atom": 0.32, "dimensions_of_bonding": 3, "is_polar": false, "nearest_neighbours_Å": {"Li–Hg": 2.79, "Hg–In": 2.95}, "neighbours": {"Li1": "4 Hg (2 at 2.82 and 2 at 2.86 Å), 6 In (2 at 3.06, 2 at 3.14 and 2 at 3.41 Å) and 2 Li at 3.22 Å", "Li2": "6 Hg (2 at 2.79, 2 at 2.85 and 2 at 2.89 Å), 2 Li at 3.22 Å and 4 In (2 at 3.24 and 2 at 3.35 Å)", "Hg1": "4 Li (2 at 2.79 and 2 at 2.86 Å), 3 In (1 at 3.00, 1 at 3.06 and 1 at 3.21 Å) and 3 Hg (1 at 3.18 and 2 at 3.22 Å)", "Hg2": "6 Li (2 at 2.82, 2 at 2.85 and 2 at 2.89 Å), 3 Hg (1 at 2.94 and 2 at 3.22 Å) and 2 In at 2.95 and 2.97 Å", "In1": "4 Hg (2 at 2.97 and 2 at 3.21 Å), 2 In at 3.22 Å and 8 Li (4 at 3.35 and 4 at 3.41 Å)", "In2": "3 Hg (1 at 2.95, 1 at 3.00 and 1 at 3.06 Å), 6 Li (2 at 3.06, 2 at 3.14 and 2 at 3.24 Å) and 3 In (2 at 3.22 and 1 at 3.23 Å)"}, "lowest_mixture_of_other_formulas": [{"formula": "Li3Hg2In3", "space_group": "P-62m", "share_of_atoms": 0.727, "formation_energy_eV_per_atom": -0.31, "structure_is_from": "Alexandria"}, {"formula": "LiHg2", "space_group": "I4/mmm", "share_of_atoms": 0.273, "formation_energy_eV_per_atom": -0.28, "structure_is_from": "OQMD"}], "energy_above_that_mixture_meV_per_atom": 11}, "notes_on_the_results": {"notes": ["The formation energy is relative to bcc Li, solid Hg and tetragonal In.", "No lower state came from starting with parallel spins."]}, "run_times": {"relaxation_and_ground_state": ["The learned potential PET-MAD, first guess at the structure, which DFT may not use (11 atoms): 18 s on 4 vCPUs (AMD EPYC).", "Our DFT code, r²SCAN single point, 2 runs (11 atoms): 12 s (144 k-points, light settings) and 18 s (48 k-points, spin-polarised) on 4 vCPUs (Intel Xeon).", "Our DFT code, r²SCAN single point, 3 runs (11 atoms): from 10 s (390 k-points) to 11 s (144 k-points, spin-polarised, light settings) on 16 vCPUs (Intel Xeon), summing to 32 s.", "Our DFT code, r²SCAN relaxation, 2 runs (11 atoms): 10 s (168 k-points, 7 steps) and 10 s (390 k-points, 5 steps) on 16 vCPUs (AMD EPYC).", "Our DFT code, r²SCAN single point with band energies (11 atoms, 200 k-points, bands at 272 k-points): 18 s on 16 vCPUs (Intel Xeon).", "Our DFT code, r²SCAN single point with density of states (11 atoms, 72 k-points, 576-point k-mesh for the density of states): 20 s on 16 vCPUs (Intel Xeon).", "Our DFT code, r²SCAN+SOC single point with density of states (11 atoms, 72 k-points, 576-point k-mesh for the density of states): 16 s on 16 vCPUs (AMD EPYC).", "Together these used 31 vCPU-minutes."]}}